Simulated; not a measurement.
{"formula": "KBiGeS3", "space_group": "P2_1/m", "property": "electric field gradients and quadrupole couplings", "method": {"name": "r²SCAN+rVV10", "program": "dft", "known_error": "In our tests on 74 crystals, 83 quadrupole couplings of various elements lay typically 10% from the measured ones, and within 25% four times in five, though small ones can be far off."}, "notes": ["The gradients are for atoms at rest. Vzz is the tensor's principal value of largest size. A coupling is the size of eQVzz/h, for the isotope's tabulated quadrupole moment Q (Stone, IAEA, INDC(NDS)-0833, 2021, and for Bi arXiv:2503.19488). A site's number counts its element's sites in the structure's order. The gradients are calculated with harder PAW data than usual, which can change the gradients at elements other than Bi by about a tenth.", "Spin–orbit coupling is left out, which can move the gradients at and beside Bi. In our tests it moved some heavy elements' by next to nothing, and Bi's in Bi₂Se₃ by over half.", "The remaining notes are on the crystal's structure and ground state.", "Without spin–orbit coupling, the gap in r²SCAN+rVV10 of a compound of Pb, Bi or Po can be far wider than the real one, as it is in PbTe and Bi₂Te₃.", "With spin–orbit coupling a gap in r²SCAN+rVV10 is usually too narrow, so it needn't be nearer the real one than the gap without."], "values": {"sites": {"K": {"Vzz_1e21_V_per_m2": -1.46, "asymmetry": 0.22, "isotope": "39K", "quadrupole_coupling_size_MHz": 2.13, "highest_NQR_line_MHz": 1.08}, "Bi": {"Vzz_1e21_V_per_m2": 3.86, "asymmetry": 0.62, "Vzz_axis": "along c (towards a neighbouring S)", "isotope": "209Bi", "quadrupole_coupling_size_MHz": 39.4, "highest_NQR_line_MHz": 6.36}, "Ge": {"Vzz_1e21_V_per_m2": -11.4, "asymmetry": 0.14, "isotope": "73Ge", "quadrupole_coupling_size_MHz": 54.2, "highest_NQR_line_MHz": 9.02}, "S1": {"Vzz_1e21_V_per_m2": 7.17, "asymmetry": 0.54, "isotope": "33S", "quadrupole_coupling_size_MHz": 12.0, "highest_NQR_line_MHz": 6.3}, "S2": {"Vzz_1e21_V_per_m2": -1.62, "asymmetry": 0.4, "isotope": "33S", "quadrupole_coupling_size_MHz": 2.71, "highest_NQR_line_MHz": 1.39}, "S3": {"Vzz_1e21_V_per_m2": 5.91, "asymmetry": 0.27, "isotope": "33S", "quadrupole_coupling_size_MHz": 9.92, "highest_NQR_line_MHz": 5.02}}}, "structure": {"cell": {"a": 8.134, "b": 3.887, "c": 10.83, "beta": 107.2}, "sites": [["K", "2e", 0.251, 0.25, 0.2953], ["Bi", "2e", 0.6443, 0.25, 0.154], ["Ge", "2e", 0.1262, 0.25, 0.5598], ["S", "2e", 0.0856, 0.25, 0.7609], ["S", "2e", 0.6063, 0.25, 0.8855], ["S", "2e", 0.6677, 0.25, 0.4175]], "relaxed_in": "r²SCAN+rVV10", "starting_structure": "a calculated one from the Alexandria database"}, "ground_state": {"method": "r²SCAN+rVV10", "program": "dft", "energy_above_hull_meV_per_atom": 71, "magnetic_order": "none"}, "notes_on_the_results": {"notes": ["By Löwdin's projections, Bi's p orbital along the axis of Vzz holds 0.70 electrons, and the two across it 0.71 each on average. These counts move charge from anions to cations, so they compare only between sites with like neighbours, and to about 0.03 electron. In our tests an imbalance of under 0.2 electron followed the gradient poorly."]}, "run_times": {"this_property": ["r²SCAN+rVV10 single point with electric field gradients (12 atoms, 120 k-points, 800 eV cutoff): 25 s on 16 vCPUs (Intel Xeon).", "r²SCAN+rVV10 single point (12 atoms, 120 k-points): 9 s on 16 vCPUs (Intel Xeon).", "Together these used 9.1 vCPU-minutes."]}}